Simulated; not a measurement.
{"formula": "Mg2Cu3Zn", "space_group": "R-3m", "property": "relaxed structure and formation energy", "method": {"name": "r²SCAN", "program": "dft", "known_error": "On alloys and other crystals with few anions or none in our tests, it missed measured formation enthalpies by 0.05 eV per atom and volumes by 1.5% on average. Its competing phases and elements may have used one too. Put on one zero, their energies agreed within 0.13 meV per atom in nine of ten, but about one magnetic run in fifty ended in another state."}, "notes": ["A learned potential took the relaxation's first steps, and DFT finished it. No distortion of lower symmetry was looked for, except any that an order of spins or orbitals brings, so the crystal may be unstable against one.", "The hull is built from a list of measured and predicted phases of these elements, in the same method. Most of those were relaxed by a learned potential and then loosely by DFT, which in a few left the potential's cell as it was.", "In our tests the cohesive energies of 22 transition metals missed by 0.4 eV per atom on average, and a compound carries its elements' errors in proportion.", "The states at the Fermi level are averaged over about 0.1 eV.", "The formation energy is relative to hcp Mg, fcc Cu and hcp Zn."], "values": {"formation_energy_eV_per_atom": -0.176, "energy_above_hull_meV_per_atom": 0, "cohesive_energy_eV_per_atom": 2.94, "band_gap_eV": 0.0, "states_at_fermi_level_per_eV_per_atom": 0.36, "unenhanced_sommerfeld_coefficient_mJ_per_K2_per_mol_of_atoms": 0.86, "density_g_per_cm3": 5.84, "volume_Å3_per_atom": 14.43, "magnetic_order": "none", "dimensions_of_bonding": 3, "is_polar": false, "nearest_neighbours_Å": {"Cu–Zn": 2.46, "Mg–Cu": 2.89}, "neighbours": {"Mg": "9 Cu (3 at 2.89 and 6 at 2.91 Å), 3 Zn at 2.93 Å and 4 Mg (1 at 2.97 and 3 at 3.06 Å)", "Cu": "2 Zn at 2.46 Å, 4 Cu at 2.50 Å and 6 Mg (2 at 2.89 and 4 at 2.91 Å) [icosahedron]", "Zn": "6 Cu at 2.46 Å and 6 Mg at 2.93 Å [icosahedron]"}, "lowest_mixture_of_other_formulas": [{"formula": "Mg3Cu4Zn2", "space_group": "C2/m", "share_of_atoms": 0.75, "formation_energy_eV_per_atom": -0.185, "structure_is_by_analogy": true}, {"formula": "MgCu2", "space_group": "Fd-3m", "share_of_atoms": 0.25, "formation_energy_eV_per_atom": -0.126, "structure_is_from": "the Materials Project"}], "energy_above_that_mixture_meV_per_atom": -6}, "structure": {"cell": {"a": 5.002, "c": 11.985}, "sites": [["Mg", "6c", 0, 0, 0.3759], ["Cu", "9d", 0.5, 0, 0.5], ["Zn", "3a", 0, 0, 0]], "relaxed_in": "r²SCAN", "before_relaxation": {"source": "a calculated one from the Alexandria database", "space_group": "R-3m", "cell": {"a": 5.052, "c": 12.158}, "sites": [["Mg", "6c", 0, 0, 0.3763], ["Cu", "9d", 0.5, 0, 0.5], ["Zn", "3a", 0, 0, 0]]}}, "notes_on_the_results": {"notes": ["Another structure of this formula, one from Alexandria in space group P6_3/mmc, lies 3 meV per atom above the crystal, which counts as a tie, and has nearly the same volume.", "No lower state came from starting with parallel spins."]}, "run_times": {"relaxation_and_ground_state": ["The learned potential PET-MAD, first guess at the structure, which DFT may not use (6 atoms): 9 s on 4 vCPUs (AMD EPYC).", "r²SCAN single point, 5 runs (6 atoms): from 6 s (7×7×7 k-mesh, light settings) to 10 s (1,024 k-points) on 4 vCPUs (AMD EPYC), summing to 41 s.", "r²SCAN relaxation (6 atoms, 448 k-points, 4 steps): 13 s on 4 vCPUs (AMD EPYC).", "r²SCAN relaxation (6 atoms, 1,024 k-points, 5 steps): 9 s on 16 vCPUs (AMD EPYC).", "r²SCAN single point with band energies (6 atoms, 8×8×8 k-mesh, bands at 247 k-points): 18 s on 4 vCPUs (AMD EPYC).", "Together these used 7.8 vCPU-minutes."]}}